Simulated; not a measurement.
{"formula": "Li3Mg2SbS6", "space_group": "C2/m", "property": "electric field gradients and quadrupole couplings", "method": {"name": "r²SCAN", "program": "dft", "known_error": "In our tests on 74 crystals, 83 quadrupole couplings of various elements lay typically 10% from the measured ones, and within 25% four times in five, though small ones can be far off."}, "notes": ["The gradients are for atoms at rest. Vzz is the tensor's principal value of largest size. A coupling is the size of eQVzz/h, for the isotope's tabulated quadrupole moment Q (Stone, IAEA, INDC(NDS)-0833, 2021). A site's number counts its element's sites in the structure's order.", "Spin–orbit coupling is left out, which can move the gradients at and beside Sb. In our tests it moved some heavy elements' by next to nothing, and Bi's in Bi₂Se₃ by over half.", "The remaining notes are on the crystal's structure and ground state.", "The gap in r²SCAN is typically 20 to 30% too narrow, by our tests."], "structure": {"cell": {"a": 6.375, "b": 11.073, "c": 6.455, "beta": 108.94}, "sites": [["Li", "2a", 0, 0, 0], ["Li", "4g", 0, 0.3507, 0], ["Mg", "4h", 0, 0.1684, 0.5], ["Sb", "2d", 0, 0.5, 0.5], ["S", "4i", 0.2529, 0, 0.7326], ["S", "8j", 0.2375, 0.3399, 0.739]], "relaxed_in": "r²SCAN", "starting_structure": "a guess, made by putting other elements into another crystal's structure, and relaxing or resizing it with learned potentials"}, "values": {"sites": {"Li1": {"Vzz_1e21_V_per_m2": 0.107, "asymmetry": 0.02, "isotope": "7Li", "quadrupole_coupling_size_MHz": 0.104, "highest_NQR_line_MHz": 0.052}, "Li2": {"Vzz_1e21_V_per_m2": -0.055, "asymmetry": 0.69, "isotope": "7Li", "quadrupole_coupling_size_MHz": 0.054, "highest_NQR_line_MHz": 0.029}, "Mg": {"Vzz_1e21_V_per_m2": 0.168, "asymmetry": 0.73, "isotope": "25Mg", "quadrupole_coupling_size_MHz": 0.81, "highest_NQR_line_MHz": 0.224}, "Sb": {"Vzz_1e21_V_per_m2": 0.78, "asymmetry": 0.27, "Vzz_axis": "towards a neighbouring S", "isotope": "121Sb", "quadrupole_coupling_size_MHz": 10.2, "highest_NQR_line_MHz": 3.01}, "S1": {"Vzz_1e21_V_per_m2": 12.5, "asymmetry": 0.07, "isotope": "33S", "quadrupole_coupling_size_MHz": 20.9, "highest_NQR_line_MHz": 10.5}, "S2": {"Vzz_1e21_V_per_m2": 12.7, "asymmetry": 0.02, "isotope": "33S", "quadrupole_coupling_size_MHz": 21.4, "highest_NQR_line_MHz": 10.7}}}, "ground_state": {"method": "r²SCAN", "program": "dft", "energy_above_hull_meV_per_atom": 16, "magnetic_order": "none"}, "notes_on_the_results": {"notes": ["By Löwdin's projections, Sb's p orbital along the axis of Vzz holds 0.81 electrons, and the two across it 0.82 each on average. These counts move charge from anions to cations, so they compare only between sites with like neighbours, and to about 0.03 electron. In our tests an imbalance of under 0.2 electron followed the gradient poorly."]}, "run_times": {"this_property": ["r²SCAN single point with electric field gradients (12 atoms, 192 k-points): 11 s on 4 vCPUs (AMD EPYC).", "r²SCAN single point (12 atoms, 192 k-points): 27 s on 4 vCPUs (Intel Xeon).", "Together these used 2.5 vCPU-minutes."]}}